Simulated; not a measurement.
{"formula": "PtSnTe", "space_group": "Pca2_1", "property": "point defect", "of": {"defect": "N on Te's site"}, "method": {"name": "HSE06 supercell at one k-point, with the atoms held where r²SCAN left them after a search in PBEsol, and corrected for its size", "program": "VASP 6.6.1, with our DFT code for the band gap and the permittivities, and pydefect 0.10.1 for the correction", "known_error": "Only two deep acceptors' levels were checked, which were 0.06 and 0.13 eV deeper than measured; those tests had no host whose gap r²SCAN closes."}, "notes": ["Only the nearest neighbours are listed, so longer bonds may be left out."], "caution": "Some of these results are doubtful; see the notes after them.", "structure": {"cell": {"a": 6.542, "b": 6.567, "c": 6.528}, "sites": [["Pt", "4a", 0.0043, 0.2452, 0], ["Sn", "4a", 0.1286, 0.1189, 0.37], ["Te", "4a", 0.1247, 0.6287, 0.1229]], "relaxed_in": "r²SCAN", "starting_structure": "a calculated one from the Materials Cloud three-dimensional crystals database, as copied in the data set Massive Atomic Diversity"}, "values": {"host_band_gap_eV": 0.17, "stable_charges": [1, -1], "further_charges_may_be_stable": true, "transition_levels": [{"charges": "+1/-1", "above_valence_band_eV": 0.02, "below_conduction_band_eV": 0.15}]}, "ground_state": {"method": "r²SCAN", "program": "our DFT code", "energy_above_hull_meV_per_atom": 0, "magnetic_order": "none"}, "notes_on_the_results": {"notes": ["Charges from +1 to −1 were calculated, in a supercell of 48 atoms whose images lie 11.3 Å apart. There, at one mean-value k-point, away from Γ, VASP relaxed ten defect structures with PBEsol, and then, with r²SCAN, the best at each charge that the defect held. A relaxation stops, often at its first step in the second functional, once it is predicted to gain under 4 meV more in the first or 8 meV in the second, and that gain is counted. One that runs out of steps may have up to 50 meV left. The size correction (after Kumagai and Oba) uses a static permittivity of 29 to 30 by axis, from our DFT code's perturbation theory with r²SCAN. That functional gives this crystal a direct gap of only 0.25 eV, so the permittivity is a rough one, from a coarse k-mesh that avoids the points of high symmetry.", "VASP then ran HSE06 on three of the defect's structures and on the perfect cell, with the atoms held. Those are the states that were stable in r²SCAN or might become so, and the hybrid hasn't tested any other charge. The valence-band top is the perfect cell's highest level, moved by r²SCAN's step from its k-point to the true top, and the gap of 0.2 eV is HSE06's by our DFT code. Spin–orbit coupling is left out, and may narrow that gap by up to a few tenths of an eV.", "As the Fermi level rises through the gap, the defect's charge goes from +1 to −1. (+1/−1) lies 0.02 eV above the valence-band top and 0.15 eV below the conduction-band bottom. It takes more than one electron at once, but there the charge 0 lies 0.01 eV higher by a hydrogen-like estimate, so near that a negative U isn't shown.", "Counting from the valence-band top, the study from r²SCAN's energies, in the same gap, has (+1/−1) at 0.03 eV.", "At a charge of −1, it has 2 Sn at 2.24 Å and 2 Pt at 2.33 to 2.41 Å, where Te had 3 Pt at 2.73 to 2.76 Å and 1 Sn at 2.87 Å (of which 1 Pt is now 4.06 Å away), and lies 1.2 Å off the site. At a charge of +1, it has 1 Te at 2.16 Å, 1 Sn at 2.32 Å and 2 Pt at 2.45 to 2.49 Å, where Te had 3 Pt at 2.73 to 2.76 Å and 1 Sn at 2.87 Å (of which 1 Pt is now 4.02 Å away), and lies 1.2 Å off the site.", "The level (+1/−1) lies so near the valence-band top that the charge +1 may not be stable.", "Another form of this crystal is 4 meV per atom lower, so this one may be unstable to a distortion that this supercell can't hold.", "The remaining notes are on the crystal's structure and ground state.", "Without spin–orbit coupling, a narrow gap in r²SCAN of a compound of Sb, Te, Hg or Tl can be too wide as well as too narrow."]}, "run_times": {"this_property": ["Our DFT code, r²SCAN single point (12 atoms, 36 k-points): 12 s on 4 vCPUs (AMD EPYC).", "Our DFT code, HSE06 single point with band energies, 3 runs (12 atoms, 54 k-points): from 5.0 min (bands at 6 k-points) to 7.9 min (bands at 9 k-points) on 16 vCPUs (Intel Xeon), summing to 20 min.", "Our DFT code, HSE06 single point (12 atoms, 54 k-points): 2.0 min on 16 vCPUs (Intel Xeon).", "Our DFT code, r²SCAN single point with band energies (12 atoms, 5×5×5 k-mesh, bands at 4 k-points): 37 s on 4 vCPUs (Intel Xeon).", "Our DFT code, r²SCAN DFPT permittivity and Born charges with their ground state (12 atoms, 36 k-points): 6.2 min on 16 vCPUs (Intel Xeon).", "Our DFT code, r²SCAN DFPT Γ-point phonons with their ground state (12 atoms, 36 k-points): 28 min on 16 vCPUs (Intel Xeon).", "pydefect, finite-size charge corrections, 10 runs: 1 to 2 s each on 4 vCPUs, summing to 19 s.", "Its runs, timed or not, include those on the perfect crystal, and the semilocal search for the defect's structures."]}}